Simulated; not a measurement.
{"step": "H2O* + I* → HI* + OH*", "face": "tetragonal MoSi₂(112)", "about": "Part of a network of reactions for the thermal atomic layer deposition of MoSi2 on itself. The slab was cut from the crystal at rev-vdW-DF2's lattice (a = 3.215, c = 7.867 Å), and is 8.3 Å thick, with its lowest 57% of atoms held and Si outermost. In rev-vdW-DF2 it had the lowest surface energy of 19 endings of 9 low-index faces that aren't polar, each in its smallest cell, at chemical potentials midway between those of the film's equilibria with its two neighbouring solids. In rev-vdW-DF2's tests of this slab with Cl, CO and an adatom, a finer k-mesh than the energies' moved an energy of adsorption by up to 0.02 eV (1.8%), a wider cell (where the site was the same) by 0.03 eV (2.3%), and more held layers by 0.09 eV (7.4%), where the percentages are of those energies' mean size. Its outer atoms shift off their symmetric places, in patterns that lie within 0.02 eV a cell of one another. The film is taken to be this form of the crystal, though it may grow in another, or be amorphous.", "method": "Plane-wave PAW DFT in our DFT code. rev-vdW-DF2 made the structures and vibrations, from starts that learned potentials proposed, and r²SCAN+rVV10, optB88-vdW and RPBE are single points on those structures. optB88-vdW is close kin to rev-vdW-DF2, so their agreement shows little, and RPBE has no dispersion, so it binds large fragments too weakly. A star marks what is adsorbed. Each fragment is alone in its cell on a clean face, where a film that grows is crowded and rough. Energies are electronic, with no zero-point energy unless they say so. The slab is Mo24Si60, with its lowest 48 atoms held, in a cell of 1.24 nm² by 25 Å, with a dipole correction. Its k-mesh is 2×2 shifted for structures and 3×3 for energies, which are extrapolated from a Gaussian smearing of 0.2 eV. Each energy had a search for lower electronic states. rev-vdW-DF2's also tested for a magnet, and the other methods have spin only where it found one. Wavenumbers are with the slab held still, so by the reduced mass the stretch of a bond to one of its atoms is too low, by up to about half where that atom is much the lighter. Reactants and products are each at their lowest found, and apart, from runs that aren't among those timed here. Atoms count as bonded within 1.22 times the sum of their covalent radii plus 0.1 Å, and hollows of different stacking aren't told apart.", "search": "The learned potential PET-MAD began 18 scans and 40 guesses with the bonds half made, and refined the lowest, which it also tried at 24 other places. Another learned potential climbed from 32 copies of the lowest tops. DFT tried 3 of the lowest paths, and a lower one may exist. Moves between sites and conformers are taken to be faster than the step. One calculator jumped between all these structures, which is the likely cause of any warning on its trajectory's energy.", "known_errors": ["Against 15 barriers of small molecules on Ru, Rh, Ir and NiAl, derived from measurements (three are those of functionals that match molecular beams, one of them RPBE), the mean absolute error was 0.41 eV (46% of the mean size) in rev-vdW-DF2, 0.50 (55%) in r²SCAN+rVV10, 0.35 (39%) in optB88-vdW and 0.16 (18%) in RPBE. On average rev-vdW-DF2 put the 7 from the gas 0.56 eV (77%) too low, the 5 splittings on the surface 0.29 eV (31%) too low and the 3 recombinations 0.28 eV (22%) too high. In rev-vdW-DF2, 29 differences between them of over 0.2 eV (0.87 on average) were 58% off, and 86% had the right sign. So rev-vdW-DF2 missed our pass mark (0.2 eV and 25%, with differences under 50% off and 85% right in sign). RPBE met it. Trends between faces are barely tested. No measured case had a halogen, a precursor or a large ligand, or was on Mo or a silicide.", "A random 162 steps were searched again on PET-MAD alone, about three times as hard and from another seed. In rev-vdW-DF2 its top was over 0.1 eV lower (about 14% of a typical barrier) in 24, and that much higher in 11. Only 10 of the lower ones were converged saddles that lead to the products, and those were at most 0.5 eV lower.", "As a test of the program alone, VASP made r²SCAN+rVV10 single points on the same structures for 1099 steps of smaller fragments without spin. Its barriers differed from our DFT code's by a mean 0.004 eV (0.6% of their mean size), and by at most 0.03."], "outcome": "The top is a saddle that was converged on DFT's forces, with a negative curvature along its mode. DFT relaxations from its two sides gave the structures before and after it. Those could stop at 0.05 eV/Å, so either may be a shelf and no true minimum.", "top_above_the_reactants_eV": {"rev-vdW-DF2": 0.35, "r²SCAN+rVV10": 0.43, "optB88-vdW": 0.33, "RPBE": 0.52, "range": "0.19 eV, 47% of their mean size (0.10 eV without RPBE)"}, "reaction_energy_eV": {"rev-vdW-DF2": 0.36, "r²SCAN+rVV10": 0.44, "optB88-vdW": 0.3, "RPBE": 0.39, "range": "0.14 eV, 38% of their mean size (0.14 eV without RPBE)", "signs": "agree"}, "rates": {"about": "By transition-state theory, at kT/h over the highest in free energy of the top and the two sides, with no tunnelling, diffusion or count of equivalent paths. Where two fragments meet, a constant is per site, and is to be multiplied by both coverages. The adsorbate's atoms vibrate harmonically on a rigid slab, with imaginary modes and those under 50 cm⁻¹ raised to that, which understates the entropy of what is loosely bound.", "°C": [200, 300, 400], "forward": {"rev-vdW-DF2_zero_point_change_to_the_top_eV": -0.16, "rev-vdW-DF2_prefactor_over_the_top_at_300_°C_per_s": "9.6e+11", "log10_rate_constant_per_s": {"rev-vdW-DF2": [9.9, 10.3, 10.5], "r²SCAN+rVV10": [9.1, 9.6, 10.0], "optB88-vdW": [10.2, 10.5, 10.7], "RPBE": [8.2, 8.8, 9.3], "range": [2.0, 1.7, 1.4], "range_without_RPBE": [1.1, 0.9, 0.7]}}, "backward": {"rev-vdW-DF2_zero_point_change_to_the_top_eV": -0.02, "rev-vdW-DF2_prefactor_over_the_top_at_300_°C_per_s": "8.9e+11", "log10_rate_constant_per_s": {"rev-vdW-DF2": [12.3, 12.2, 12.2], "r²SCAN+rVV10": [12.4, 12.3, 12.2], "optB88-vdW": [11.9, 11.9, 11.9], "RPBE": [10.9, 11.1, 11.2], "range": [1.5, 1.2, 1.0], "range_without_RPBE": [0.5, 0.4, 0.3]}}}, "in_rev-vdW-DF2": {"apart": {"H2O*": "O to 1 Si", "I*": "I to 1 Si", "HI*": "no bond to the slab", "OH*": "O to 1 Si"}, "along_the_path": {"before": {"eV_against_the_top_on_the_structures_mesh": -0.14, "parting_O1–H2_Å": 1.03, "forming_H2–I4_Å": 2.3, "bonded": "O to 1 Si; I to 1 Si"}, "top": {"eV_against_the_top_on_the_structures_mesh": 0.0, "parting_O1–H2_Å": 1.35, "forming_H2–I4_Å": 1.82, "bonded": "O to 1 Si"}, "after": {"eV_against_the_top_on_the_structures_mesh": -0.05, "parting_O1–H2_Å": 1.8, "forming_H2–I4_Å": 1.67, "bonded": "O to 1 Si"}}, "at_the_top": {"bonds_to_the_slab_Å": {"O1–Si(s)": [1.76]}, "own_bonds_Å": {"O1–H3": 0.98, "H2–I4": 1.82}, "bader_charge_e": -0.76, "bader_charges_e": {"O1": -1.31, "H2": 0.31, "H3": 0.58, "I4": -0.34}, "work_function_eV": {"clean": 4.58, "with_it": 4.76}, "largest_move_of_a_slab_atom_Å": 0.09, "wavenumbers_cm-1": "406i 13 42 67 123 336 385 712 722 819 1106 3610", "structure_Å": "O1 0.00 0.00 1.82; H2 -0.06 1.27 2.27; H3 -0.68 -0.54 2.27; I4 -0.20 3.02 2.76; Si(s) 0.06 -0.15 0.07"}}, "run_times": ["a search for a fragment's poses with the learned potential PET-MAD (87 atoms): 228 s on 16 vCPUs (AMD EPYC).", "a search for a step's saddles with the learned potential PET-MAD (88 atoms): 1,288 s on 16 vCPUs (AMD EPYC).", "rev-vdW-DF2 search for a saddle and its ends in our DFT code, with the learned potential PET-MAD choosing the steps, 2 runs (88 atoms): 201 to 611 s each on 16 vCPUs (AMD EPYC).", "rev-vdW-DF2 relaxation of a slab in our DFT code (84 atoms): 23 s on 16 vCPUs (AMD EPYC).", "rev-vdW-DF2 single point on a slab in our DFT code, with a search for lower electronic states, 3 runs (84 to 88 atoms): 16 to 280 s each on 16 vCPUs (AMD EPYC).", "r²SCAN+rVV10 single point on a slab in our DFT code, with a search for lower electronic states, 2 runs (84 to 88 atoms): 92 to 137 s each on 16 vCPUs (AMD EPYC).", "optB88-vdW single point on a slab in our DFT code, with a search for lower electronic states, 2 runs (84 to 88 atoms): 29 to 54 s each on 16 vCPUs (AMD EPYC).", "RPBE single point on a slab in our DFT code, with a search for lower electronic states, 2 runs (84 to 88 atoms): 41 to 49 s each on 16 vCPUs (AMD EPYC).", "searches for saddles and their ends with a learned potential, and not DFT (88 atoms): 10 s on one shared H100.", "rev-vdW-DF2 force constants of an adsorbate by finite differences in our DFT code (88 atoms): 333 s on 16 vCPUs (AMD EPYC)."]}